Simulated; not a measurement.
{"formula": "Sr8Ga2Ge", "space_group": "C2/m", "property": "magnetic moments under pressure", "method": {"name": "r²SCAN, from cells of slightly less and more volume with the shape and atoms relaxed, at 0 K", "program": "dft", "known_error": "In our tests of r²SCAN on three strongly magnetic metals, the net moment's fall with pressure was within 12% of the measured one in two of them, but three times too small in YFe₂, and in 29 crystals whose d ln m/d ln V was 1 or more, another meta-GGA found no magnetic order in half, and typically differed by a factor of two in the rest."}, "caution": "The crystal's structure or ground state is in some doubt; see the notes after the results.", "values": {"log_moment_slope_with_log_volume": 0.58, "hydrostatic_bulk_modulus_GPa": 18.9}, "structure": {"cell": {"a": 20.188, "b": 5.573, "c": 7.758, "beta": 107.32}, "sites": [["Sr", "4i", 0.0938, 0, 0.4339], ["Sr", "4i", 0.1656, 0, 0.9646], ["Sr", "4i", 0.2888, 0, 0.6797], ["Sr", "4i", 0.4668, 0, 0.2002], ["Ga", "4i", 0.3167, 0, 0.293], ["Ge", "2a", 0, 0, 0]], "relaxed_in": "r²SCAN", "starting_structure": "a calculated one from the Alexandria database"}, "ground_state": {"method": "r²SCAN", "program": "dft", "energy_above_hull_meV_per_atom": 50, "magnetic_order": "ferromagnetic"}, "notes_on_the_results": {"notes": ["With 2% less and more volume (steps of 0.02 in ln V), and the shape and atoms relaxed, in the same magnetic order, the pressure changes by +0.39 and −0.36 GPa, which is a bulk modulus of 18.9 GPa. Each 1% of volume changes a by 0.52%, b by 0.16% and c by 0.19%, and the angles too.", "The integral of the spin density's size, which is 0.27 μB per atom, changes by −1.28% when squeezed and by +1.04% when stretched, so d ln m/d ln V is 0.58. The net moment changes by +0.002 and −0.004 μB per formula unit.", "The remaining notes are on the crystal's structure and ground state.", "DFT often gives a metal weak moments that the real one lacks, so this one's may not be real."]}, "run_times": {"this_property": ["r²SCAN relaxation in a fixed cell, 7 runs (11 atoms, 243 k-points, spin-polarised): from 42 s to 1.9 min (both of those: 3 steps) on 16 vCPUs, summing to 7.8 min."]}}